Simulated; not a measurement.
{"material": "Ta(110) on TiSi₂(001) (C54 structure)", "family": "metal films on ceramics with which they would react", "design": {"metal": "Ta(110)", "substrate": "TiSi2(001)"}, "interface": "Ta(110) on TiSi₂(001) (C54 structure)", "metal_structure": "bcc", "model": "A clean film on a clean face, at 0 K. It is strained to a common cell with at least six of its atoms to a layer, and never to a smaller one or a multiple of that, even where the two lattices match, so it usually meets the face at many different sites. The work of adhesion is the work to part them, or twice the metal's surface energy if that is less. The contact angle follows from it by the Young–Dupré equation.", "method": "r²SCAN+rVV10 with PAW at 450 eV, in the DFT code. The learned potential PET-MAD searched for the face's reconstruction and the film's placing, and DFT relaxed the lowest that it found, with the ceramic's lower half held and the film's outer layers rigid. There is no dipole correction. Each material's crystal and surface energy, and an insulator's band edges, were calculated once beforehand, and aren't among this design's timed runs.", "check_against_measurements": {"summary": "This method failed its check. On 45 pairs that would react, changes in the work of adhesion were 1.3 J/m² from those of liquid drops, mostly read at second hand, where 0.45 was allowed and predicting none gives 0.94. Under half of the large changes had the right sign. The drops' works were divided by 0.78, for temperature. A real drop lies on the products of its reaction, while this film lies on the unreacted crystal. The angle was not scored, and the height and any barrier are unchecked.", "properties": {}}, "work_of_adhesion_J_per_m2": 4.82, "work_to_part_J_per_m2": 4.82, "work_to_part_before_sides_relax_J_per_m2": 5.06, "work_to_part_by_PET_MAD_J_per_m2": 4.27, "given_back_as_sides_relax_J_per_m2": {"film": 0.12, "ceramic": 0.12}, "contact_angle_degrees": 47, "metal_surface_energy_J_per_m2": 2.86, "ceramic_surface_energy_mean_of_both_faces_J_per_m2": 2.26, "first_layer_above_highest_ceramic_atom_angstrom": 2.14, "first_layer_to_nearest_ceramic_atom": {"Ta–Si": {"least_angstrom": 2.61, "mean_angstrom": 2.65, "film_atoms": 10, "film_atoms_near_the_least": 10, "near_means_within_angstrom": 0.35}, "Ta–Ti": {"least_angstrom": 2.74, "mean_angstrom": 2.82, "film_atoms": 10, "film_atoms_near_the_least": 10, "near_means_within_angstrom": 0.35}}, "in_the_top_angstrom_of_a_cell_of_the_bare_face": "1 Ti and 2 Si", "area_angstrom2": 78.3, "film_principal_strains": [0.0192, 0.0009], "angle_as_laid_between_film_shortest_in_plane_bond_and_face_shortest_repeat_degrees": 25.1, "k_mesh": [5, 2, 1], "crystals": ["TiSi₂ is indexed in Fddd, with a = 4.771 Å, b = 8.210 Å, c = 8.514 Å, as DFT relaxed it. It started from the Crystallography Open Database's entry 1532210, which PET-MAD relaxed first."], "structure_relaxed_by_PET_MAD": {"cell_angstrom": [[4.748, 0.0, 0.0], [0.092, 16.499, 0.0], [0.0, 0.0, 26.692]], "elements": ["Si", "Si", "Si", "Si", "Si", "Si", "Si", "Si", "Ti", "Ti", "Ti", "Ti", "Ti", "Ti", "Ti", "Ti", "Si", "Si", "Si", "Si", "Si", "Si", "Si", "Si", "Ti", "Ti", "Ti", "Ti", "Si", "Si", "Si", "Si", "Si", "Si", "Si", "Si", "Ti", "Ti", "Ti", "Ti", "Si", "Si", "Si", "Si", "Si", "Si", "Si", "Si", "Ta", "Ta", "Ta", "Ta", "Ta", "Ta", "Ta", "Ta", "Ta", "Ta", "Ta", "Ta", "Ta", "Ta", "Ta", "Ta", "Ta", "Ta", "Ta", "Ta", "Ta", "Ta", "Ta", "Ta", "Ta", "Ta", "Ta", "Ta", "Ta", "Ta", "Ta", "Ta", "Ta", "Ta", "Ta", "Ta", "Ta", "Ta", "Ta", "Ta"], "positions_angstrom": [[1.218, 0.607, 5.513], [3.615, 4.732, 5.513], [1.265, 8.857, 5.513], [3.662, 12.982, 5.513], [1.177, 3.518, 5.513], [3.574, 7.643, 5.513], [1.223, 11.768, 5.513], [3.62, 15.892, 5.513], [3.572, 2.062, 5.5], [1.221, 6.187, 5.5], [3.618, 10.312, 5.5], [1.267, 14.437, 5.5], [1.198, 2.062, 7.63], [3.595, 6.187, 7.63], [1.244, 10.312, 7.63], [3.641, 14.437, 7.63], [3.551, 3.454, 7.63], [1.2, 7.579, 7.63], [3.597, 11.704, 7.63], [1.246, 15.828, 7.63], [3.593, 0.671, 7.63], [1.243, 4.796, 7.63], [3.64, 8.92, 7.63], [1.289, 13.045, 7.63], [2.376, -0.004, 9.748], [0.038, 4.124, 9.795], [2.421, 8.246, 9.746], [0.058, 12.367, 9.794], [2.428, 2.706, 9.78], [0.101, 6.819, 9.753], [2.462, 10.959, 9.792], [0.108, 15.066, 9.766], [4.734, 1.424, 9.764], [2.382, 5.535, 9.79], [4.741, 9.674, 9.749], [2.416, 13.786, 9.777], [2.697, 4.122, 11.884], [4.801, 8.25, 11.831], [2.151, 12.371, 11.884], [4.75, -0.006, 11.836], [2.454, 1.31, 11.932], [5.04, 5.57, 12.029], [2.35, 9.572, 11.93], [4.552, 13.806, 12.029], [0.291, 2.679, 12.028], [2.503, 6.929, 11.935], [-0.2, 10.934, 12.029], [2.395, 15.183, 11.937], [3.802, 12.368, 14.199], [6.101, 14.085, 14.121], [3.711, 15.642, 14.206], [5.978, 17.34, 14.204], [3.586, 18.899, 14.119], [5.881, 20.618, 14.193], [3.601, 22.331, 14.137], [6.009, 23.888, 14.198], [3.763, 25.593, 14.196], [6.08, 10.652, 14.136], [3.645, 10.719, 16.507], [6.04, 12.368, 16.497], [3.664, 14.015, 16.507], [6.032, 15.65, 16.512], [3.656, 17.333, 16.511], [6.022, 18.97, 16.505], [3.646, 20.614, 16.498], [6.038, 22.262, 16.506], [3.692, 23.902, 16.512], [6.084, 25.58, 16.51], [3.633, 12.366, 18.862], [6.016, 14.016, 18.862], [3.651, 15.666, 18.862], [6.034, 17.316, 18.862], [3.67, 18.966, 18.862], [6.053, 20.615, 18.862], [3.688, 22.265, 18.862], [6.071, 23.915, 18.862], [3.706, 25.565, 18.862], [5.997, 10.716, 18.862], [3.624, 10.716, 21.192], [6.007, 12.366, 21.192], [3.642, 14.016, 21.192], [6.025, 15.666, 21.192], [3.66, 17.316, 21.192], [6.044, 18.966, 21.192], [3.679, 20.616, 21.192], [6.062, 22.265, 21.192], [3.697, 23.915, 21.192], [6.08, 25.565, 21.192]]}, "structure_relaxed_by_DFT": {"cell_angstrom": [[4.748, 0.0, 0.0], [0.092, 16.499, 0.0], [0.0, 0.0, 26.692]], "elements": ["Si", "Si", "Si", "Si", "Si", "Si", "Si", "Si", "Ti", "Ti", "Ti", "Ti", "Ti", "Ti", "Ti", "Ti", "Si", "Si", "Si", "Si", "Si", "Si", "Si", "Si", "Ti", "Ti", "Ti", "Ti", "Si", "Si", "Si", "Si", "Si", "Si", "Si", "Si", "Ti", "Ti", "Ti", "Ti", "Si", "Si", "Si", "Si", "Si", "Si", "Si", "Si", "Ta", "Ta", "Ta", "Ta", "Ta", "Ta", "Ta", "Ta", "Ta", "Ta", "Ta", "Ta", "Ta", "Ta", "Ta", "Ta", "Ta", "Ta", "Ta", "Ta", "Ta", "Ta", "Ta", "Ta", "Ta", "Ta", "Ta", "Ta", "Ta", "Ta", "Ta", "Ta", "Ta", "Ta", "Ta", "Ta", "Ta", "Ta", "Ta", "Ta"], "positions_angstrom": [[1.218, 0.607, 5.513], [3.615, 4.732, 5.513], [1.265, 8.857, 5.513], [3.662, 12.982, 5.513], [1.177, 3.518, 5.513], [3.574, 7.643, 5.513], [1.223, 11.768, 5.513], [3.62, 15.892, 5.513], [3.572, 2.062, 5.5], [1.221, 6.187, 5.5], [3.618, 10.312, 5.5], [1.267, 14.437, 5.5], [1.198, 2.062, 7.63], [3.595, 6.187, 7.63], [1.244, 10.312, 7.63], [3.641, 14.437, 7.63], [3.551, 3.454, 7.63], [1.2, 7.579, 7.63], [3.597, 11.704, 7.63], [1.246, 15.828, 7.63], [3.593, 0.671, 7.63], [1.243, 4.796, 7.63], [3.64, 8.92, 7.63], [1.289, 13.045, 7.63], [2.375, -0.002, 9.759], [0.051, 4.123, 9.817], [2.42, 8.248, 9.75], [0.043, 12.374, 9.818], [2.439, 2.708, 9.798], [0.096, 6.816, 9.766], [2.446, 10.968, 9.812], [0.098, 15.075, 9.779], [4.743, 1.421, 9.779], [2.396, 5.529, 9.813], [4.745, 9.681, 9.766], [2.402, 13.79, 9.799], [2.665, 4.127, 11.919], [4.798, 8.248, 11.82], [2.178, 12.369, 11.919], [4.746, -0.001, 11.852], [2.446, 1.316, 11.946], [4.954, 5.578, 12.03], [2.337, 9.586, 11.932], [4.61, 13.834, 12.034], [0.232, 2.661, 12.033], [2.51, 6.911, 11.933], [-0.109, 10.913, 12.028], [2.393, 15.182, 11.949], [3.841, 12.368, 14.19], [6.142, 14.075, 14.134], [3.72, 15.627, 14.201], [5.967, 17.358, 14.199], [3.543, 18.911, 14.133], [5.844, 20.617, 14.191], [3.554, 22.316, 14.156], [5.996, 23.866, 14.169], [3.778, 25.614, 14.168], [6.129, 10.668, 14.155], [3.669, 10.711, 16.487], [6.065, 12.369, 16.497], [3.69, 14.019, 16.492], [6.038, 15.653, 16.498], [3.645, 17.331, 16.498], [5.992, 18.964, 16.492], [3.618, 20.613, 16.497], [6.013, 22.272, 16.488], [3.681, 23.91, 16.494], [6.093, 25.571, 16.494], [3.632, 12.366, 18.761], [6.015, 14.016, 18.761], [3.65, 15.666, 18.761], [6.033, 17.316, 18.761], [3.668, 18.966, 18.761], [6.052, 20.616, 18.761], [3.687, 22.266, 18.761], [6.07, 23.916, 18.761], [3.705, 25.566, 18.761], [5.996, 10.717, 18.761], [3.622, 10.717, 21.091], [6.006, 12.367, 21.091], [3.641, 14.016, 21.091], [6.024, 15.666, 21.091], [3.659, 17.316, 21.091], [6.042, 18.966, 21.091], [3.678, 20.616, 21.091], [6.061, 22.266, 21.091], [3.696, 23.916, 21.091], [6.079, 25.566, 21.091]]}, "notes_on_the_results": {"warnings": ["The ceramic itself would cleave for less than the work of adhesion, at 4.52 J/m².", "By PET-MAD's energies of known phases, these two would react, by 0.40 eV an atom. This is their contact before any new phase has grown."]}, "run_times": ["search of a film's placings with PET-MAD (88 atoms): 57 s on 16 vCPUs (AMD EPYC).", "r²SCAN+rVV10 relaxation of a slab, 5 runs (40 to 88 atoms): 70 to 258 s each on 16 vCPUs (Intel Xeon)."]}